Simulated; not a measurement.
{"formula": "Mg3Ir3Cu2B", "space_group": "P-62m", "property": "Mössbauer parameters", "of": {"nucleus": "193Ir"}, "method": {"name": "r²SCAN", "program": "our DFT code", "known_error": "These runs use's own PAW data, which differ from the ground state's."}, "notes": ["Spin–orbit coupling is left out, which can move the gradients at and beside Ir. In our tests it moved some heavy elements' by next to nothing, and Bi's in Bi₂Se₃ by over half."], "structure": {"cell": {"a": 6.831, "c": 2.954}, "sites": [["Mg", "3f", 0.3912, 0, 0], ["Ir", "3g", 0.7568, 0, 0.5], ["Cu", "2d", "1/3", "2/3", 0.5], ["B", "1a", 0, 0, 0]], "relaxed_in": "r²SCAN", "starting_structure": "a calculated one from the Alexandria database"}, "values": {"sites": {"Ir": {"isomer_shift_mm_per_s": -0.22, "quadrupole_splitting_mm_per_s": 1.71, "Vzz_1e21_V_per_m2": 10.3, "asymmetry": 0.68, "Vzz_axis": "at right angles to c"}}}, "ground_state": {"method": "r²SCAN", "program": "our DFT code", "energy_above_hull_meV_per_atom": 54, "magnetic_order": "none"}, "repeats": [{"of": "a Mössbauer calculation", "report": ["Mössbauer parameters of ¹⁹³Ir, by VASP in r²SCAN, for the crystal at rest and without moments. Every atom is held where it was in our DFT code's calculation of the quadrupole splitting.", "Ir: quadrupole splitting +2.70 mm/s, from Vzz = +17.2 at right angles to c and η = 0.32.", "Vzz is in 10²¹ V/m², and the splitting is for Q = +751 mb.", "Spin–orbit coupling is left out, which can move the gradients at and beside Ir.", "By ABINIT in r²SCAN, with every atom held where it was in our DFT code's calculation, the isomer shift of ¹⁹³Ir is −0.21 mm/s at Ir. ABINIT freezes the core electrons, so it has a straight-line calibration of its own, which misses 7 measured sites by 0.18 mm/s on average.", "ABINIT's shift is for our DFT code's structure, and comes from a line of its own, fitted to nearly the same measured crystals. The number of sites follows from the structure, which the repeat holds, so it isn't checked.", "In our repeats of about 150 crystals, VASP's gradients of over 10²¹ V/m² at Os to Hg differed in size from those of our DFT code by a median 19%, and were the larger four times in five."]}], "notes_on_the_results": {"notes": ["The parameters are for atoms at rest. Velocities are for the γ ray of 73 keV. The splitting has the sign of eQVzz, for the ground level's tabulated quadrupole moment Q of +751 mb (Stone, IAEA, INDC(NDS)-0833, 2021).", "By Löwdin's projections in our DFT code, Ir's d orbitals hold 8.32 electrons, and dxy + dx²−y² − (dxz + dyz)/2 − dz² is −0.26, with z along the axis of Vzz. These counts move charge from anions to cations, so they compare only between sites with like neighbours, and to about 0.03 electron. A positive imbalance makes Vzz more positive, but uneven p orbitals, which aren't counted, often outweigh it.", "The isomer shift is against Ir metal, from the density at the nucleus by a straight line that is fitted to the measured shifts of 7 sites. So few sites make the known error itself unsure, and five of them are complex ions, which we calculated in salts of our own choice."]}, "run_times": {"this_property": ["Our DFT code, r²SCAN single point with electric field gradients (9 atoms, 4,032 k-points): 2.1 min on 4 vCPUs (Intel Xeon).", "Our DFT code, r²SCAN single point with electric field gradients on a coarser k-mesh as a check (9 atoms, 2,100 k-points): 60 s on 4 vCPUs (Intel Xeon).", "Our DFT code, r²SCAN single point (9 atoms, 1,088 k-points): 39 s on 4 vCPUs (AMD EPYC).", "Together these used 15 vCPU-minutes."]}}